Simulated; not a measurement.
{"formula": "C24H40FeN2O4", "space_group": "P-1", "property": "Mössbauer parameters", "of": {"nucleus": "57Fe"}, "method": {"name": "r²SCAN+rVV10", "program": "dft", "known_error": "In our tests its isomer shifts missed 37 measured ones by 0.07 mm/s on average, and its splittings were typically a quarter off, but far more in FeSi, FeP and FeSe and where d orbitals are nearly degenerate."}, "notes": ["The parameters are for atoms at rest. Velocities are for the γ ray of 14.41 keV. The splitting has the sign of eQVzz, for the excited level's tabulated quadrupole moment Q of +160 mb (Stone, IAEA, INDC(NDS)-0833, 2021).", "The isomer shift is against α-iron, at room temperature, from the density at the nucleus by a straight line that is fitted to the measured shifts of 37 sites.", "The remaining notes are on the crystal's structure and ground state.", "In a crystal of molecules, the gap in r²SCAN+rVV10 was typically 35 to 45% narrower than by G₀W₀ in our tests."], "values": {"sites": {"Fe": {"isomer_shift_mm_per_s": 0.39, "quadrupole_splitting_mm_per_s": 1.88, "Vzz_1e21_V_per_m2": 11.2, "asymmetry": 0.24, "Vzz_axis": "at 35° to its shortest bond (to C)"}}}, "structure": {"cell": {"a": 6.305, "b": 9.295, "c": 10.395, "alpha": 87.74, "beta": 103.1, "gamma": 89.72}, "sites": [["N", "2i", 0.2036, 0.5597, 0.9001], ["H", "2i", 0.0172, 0.4409, 0.7487], ["H", "2i", 0.0858, 0.8329, 0.8016], ["H", "2i", 0.0611, 0.6134, 0.9079], ["H", "2i", 0.1356, 0.597, 0.6955], ["H", "2i", 0.1656, 0.1144, 0.7899], ["H", "2i", 0.1597, 0.7428, 0.1358], ["H", "2i", 0.1683, 0.3074, 0.5778], ["H", "2i", 0.1752, 0.8068, 0.5539], ["H", "2i", 0.2314, 0.4771, 0.9733], ["H", "2i", 0.2974, 0.4637, 0.5356], ["H", "2i", 0.3167, 0.9594, 0.5162], ["H", "2i", 0.3344, 0.6325, 0.9161], ["H", "2i", 0.3273, 0.178, 0.4048], ["H", "2i", 0.3536, 0.8947, 0.6825], ["H", "2i", 0.3829, 0.321, 0.8142], ["H", "2i", 0.3392, 0.6669, 0.3887], ["H", "2i", 0.4694, 0.3309, 0.3721], ["H", "2i", 0.4413, 0.9378, 0.0795], ["H", "2i", 0.4767, 0.8223, 0.3568], ["H", "2i", 0.5058, 0.4789, 0.7698], ["Fe", "1a", 0, 0, 0], ["C", "2i", 0.0231, 0.067, 0.8147], ["C", "2i", 0.0197, 0.0829, 0.1792], ["C", "2i", 0.1487, 0.8578, 0.1459], ["C", "2i", 0.1661, 0.504, 0.7653], ["C", "2i", 0.2203, 0.1009, 0.1376], ["C", "2i", 0.3204, 0.3679, 0.6029], ["C", "2i", 0.2999, 0.9607, 0.1178], ["C", "2i", 0.316, 0.2381, 0.1025], ["C", "2i", 0.331, 0.8622, 0.5806], ["C", "2i", 0.3572, 0.4151, 0.7451], ["C", "2i", 0.4818, 0.2338, 0.437], ["C", "2i", 0.5071, 0.2757, 0.5795], ["O", "2i", 0.2063, 0.3542, 0.0993], ["O", "2i", 0.5005, 0.232, 0.0761]], "relaxed_in": "r²SCAN+rVV10", "starting_structure": "a measured one from the Crystallography Open Database"}, "ground_state": {"method": "r²SCAN+rVV10", "program": "dft", "energy_above_hull_meV_per_atom": 102, "magnetic_order": "none"}, "notes_on_the_results": {"notes": ["By Löwdin's projections, Fe's d orbitals hold 6.87 electrons, and dxy + dx²−y² − (dxz + dyz)/2 − dz² is +0.62, with z along the axis of Vzz. These counts move charge from anions to cations, so they compare only between sites with like neighbours, and to about 0.03 electron. A positive imbalance makes Vzz more positive, but uneven p orbitals, which aren't counted, often outweigh it.", "The remaining notes are on the crystal's structure and ground state.", "Its volume ends 8% smaller than in the measured structure from which it began. The calculation leaves out thermal and zero-point expansion."]}, "run_times": {"this_property": ["r²SCAN+rVV10 single point with electric field gradients (71 atoms, 60 k-points): 40 s on 16 vCPUs (Intel Xeon).", "r²SCAN+rVV10 single point (71 atoms, 60 k-points): 66 s on 16 vCPUs (Intel Xeon).", "Together these used 28 vCPU-minutes."]}}